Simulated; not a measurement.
{"formula": "Rh2Pd3", "space_group": "R-3m", "property": "magnetic ground state among collinear orders", "method": {"name": "r²SCAN", "program": "dft", "known_error": "On metals with no moment on V to Ni or in an f shell in our tests, it told rightly whether a magnet has a net moment or is an antiferromagnet in 4 of 7, gave moments to 7 of 18 that have no magnetic order, and made weak magnets' moments several times too large. Its competing phases and elements may have used any of our builds. Put on one zero, their energies agreed within 0.13 meV per atom in nine of ten, but about one magnetic run in fifty ended in another state."}, "notes": ["The moments are spins alone, and a site's is that within a sphere whose radius is about 0.4 of its atom's shortest bond.", "A label such as Pd1 counts that element's sites, in the structure's order.", "The polarisation is averaged over about 0.1 eV."], "caution": "Some of these results are doubtful; see the notes after them.", "values": {"magnetic_order": "ferromagnetic", "kind_of_order_is_decided_in_this_method": false, "net_moment_μB_per_formula_unit": 0.63, "magnetisation_T": 0.1, "site_moments_μB": {"Rh": 0.15, "Pd1": 0.14, "Pd2": 0.1}, "spin_polarisation_at_fermi_level_percent": 6, "list_of_orders": [{"order": "parallel spins", "energy_meV_per_magnetic_atom": 0}, {"order": "no moments", "energy_meV_per_magnetic_atom": 0.7}]}, "structure": {"cell": {"a": 2.735, "c": 33.381}, "sites": [["Rh", "6c", 0, 0, 0.198], ["Pd", "3a", 0, 0, 0], ["Pd", "6c", 0, 0, 0.4019]], "relaxed_in": "r²SCAN", "starting_structure": "a calculated one from the Alexandria database"}, "ground_state": {"method": "r²SCAN", "program": "dft", "energy_above_hull_meV_per_atom": 33}, "notes_on_the_results": {"notes": ["By their coarse meshes of k-points, the list's energies can be several meV off.", "The magnetic order is undecided, since the lowest states are too close to rank with confidence. One of them has no moments, and the values are for another. DFT often gives a metal weak moments that the real one lacks, so this one's may not be real.", "This is the lowest state found from ten collinear starts. The list's distances and energies, per Rh or Pd atom, are from rougher runs with fewer k-points, on the structure relaxed from parallel spins. With the full k-points, and relaxed only where that promised a gain, the best other state lies 0.2 meV per Rh or Pd atom higher."]}}